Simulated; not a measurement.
{"formula": "MgGaSnS4", "space_group": "Imma", "property": "orbital make-up of the electronic states", "method": {"name": "r²SCAN, with Löwdin's projections of the states", "program": "our DFT code", "known_error": "In our tests on 61 crystals, our DFT code and VASP agreed within 0.05 eV on a centre and 1 point on a share nine times in ten, but another choice of orbitals often changes a share by 10 to 60% of itself, and typically moves a centre by 0.1 eV, or by 0.3 for an early metal's d and 0.7 for a metal's p."}, "notes": ["Our DFT code projects the states on free atoms' orbitals, made orthogonal by Löwdin's method, and our own script averages over energy, so counts and shares are approximate.", "A shell's centre is the mean energy of the middle 80% of its filled states, over all its element's atoms, and its marks are the means around their 10% and 90% points. Its count includes its share of the bonds, so a formally empty shell has one too.", "Energies are from the Fermi level, and states are counted down to −17 eV. A shell may have gaps between its marks, so its centre is a mean and needn't be a level. Weight in a distant band can pull a mark far out, and the centre too.", "Densities of states are of both spins, and are converged to about 5%, except beside narrow peaks and in dips. Those at the Fermi level are averaged over about 0.1 eV, so beside a steep edge they take in its tail.", "The rest of the states lies in shells that aren't named, such as most elements' outer s, or in no orbital, as between the atoms. Most metals' empty p shells aren't projected on, so their neighbours' counts and shares take in part of that weight.", "These states are calculated without spin–orbit coupling, which would split Sn 5p."], "structure": {"cell": {"a": 7.38, "b": 7.549, "c": 10.638}, "sites": [["Mg", "4a", 0, 0, 0], ["Ga", "4e", 0, 0.25, 0.6203], ["Sn", "4c", 0.25, 0.25, 0.25], ["S", "8h", 0, 0.0058, 0.7551], ["S", "8i", 0.2409, 0.25, 0.0001]], "relaxed_in": "r²SCAN", "starting_structure": "a calculated one from the Alexandria database"}, "values": {"filled_shells": {"Ga 4s": {"electrons_per_atom": 1.0, "centre_eV": -9.1, "lower_mark_eV": -14.6, "upper_mark_eV": -5.0}, "Ga 4p": {"electrons_per_atom": 1.6, "centre_eV": null, "lower_mark_eV": null, "upper_mark_eV": -3.0}, "Sn 5s": {"electrons_per_atom": 1.5, "centre_eV": -7.16, "lower_mark_eV": -12.9, "upper_mark_eV": -0.4}, "Sn 5p": {"electrons_per_atom": 1.8, "centre_eV": null, "lower_mark_eV": null, "upper_mark_eV": -3.2}, "S 3p": {"electrons_per_atom": 4.8, "centre_eV": -3.84, "lower_mark_eV": -6.7, "upper_mark_eV": -2.2}}, "states_at_the_fermi_level_per_eV_per_atom": 0.24, "mean_states_per_eV_per_atom_in_ranges_from_the_fermi_level": {"−1.5 to 0 eV": 0.095, "−0.3 to 0 eV": 0.21, "0 to 0.3 eV": 0.27, "0 to 1.5 eV": 0.17}, "shares_at_the_fermi_level_percent": {"S 3p": 51, "Sn 5s": 30, "Ga 4p": 5, "Ga 4s": 4, "Sn 5p": 2, "the rest": 9}, "states_at_the_fermi_level_per_eV_per_atom_of_its_element": {"Ga 4s": 0.059, "Ga 4p": 0.08, "Sn 5s": 0.5, "Sn 5p": 0.037, "S 3p": 0.21}}, "ground_state": {"method": "r²SCAN", "program": "our DFT code", "energy_above_hull_meV_per_atom": 94, "magnetic_order": "none"}, "notes_on_the_results": {"notes": ["Part of Ga 4p lies far down, among the s bands, which pull its lower mark down to −14.1 eV, and can pull its centre too, which comes out at −7.59 eV, so neither is given as a value.", "Part of Sn 5p lies far down, among the s bands, which pull its lower mark down to −14.2 eV, and can pull its centre too, which comes out at −6.77 eV, so neither is given as a value.", "Within 1.5 eV of the Fermi level the density of states, per eV and atom and averaged over about 0.1 eV, is highest (0.29) at +0.30 eV. It stays above half of that from −0.38 to +0.62 eV. Unaveraged, it is under 0.002, as in a gap or a very light band, from about −1.93 to −1.48 eV."]}, "run_times": {"this_property": ["Our DFT code, r²SCAN single point with density of states (14 atoms, 7×7×7 k-mesh, 13×13×13 k-mesh for the density of states): 43 s on 16 vCPUs (AMD EPYC)."]}}